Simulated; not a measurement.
{"formula": "LiInSi2O6", "space_group": "C2/c", "property": "relaxed structure and formation energy", "method": {"name": "r²SCAN", "program": "dft", "known_error": "On oxides and halides in our tests, it missed measured formation enthalpies by 0.07 eV per atom and volumes by 1% on average. Its competing phases and elements may have used any of our builds. Put on one zero, their energies agreed within 0.13 meV per atom in nine of ten, but about one magnetic run in fifty ended in another state."}, "notes": ["A learned potential took the relaxation's first steps, and DFT finished it. No distortion of lower symmetry was looked for, except any that an order of spins or orbitals brings, so the crystal may be unstable against one.", "The hull is built from a list of measured and predicted phases of these elements, in the same method. Most of those were relaxed by a learned potential and then loosely by DFT, which in a few left the potential's cell as it was.", "A label such as O1 counts that element's sites, in the structure's order.", "The formation energy is relative to bcc Li, tetragonal In, diamond Si and O₂ molecules.", "Our list of phases has no other structure of this formula, so none was compared.", "The gap in r²SCAN is typically 20 to 30% too narrow, by our tests."], "structure": {"cell": {"a": 9.813, "b": 9.103, "c": 5.392, "beta": 110.57}, "sites": [["Li", "4e", 0, 0.242, 0.25], ["In", "4e", 0, 0.8918, 0.25], ["Si", "8f", 0.1979, 0.4151, 0.7192], ["O", "8f", 0.1229, 0.083, 0.1641], ["O", "8f", 0.1267, 0.2569, 0.6304], ["O", "8f", 0.1466, 0.4805, 0.9554]], "relaxed_in": "r²SCAN", "before_relaxation": {"source": "a measured one from the Crystallography Open Database", "space_group": "C2/c", "cell": {"a": 9.807, "b": 9.055, "c": 5.383, "beta": 110.49}, "sites": [["Li", "4e", 0, 0.2492, 0.25], ["In", "4e", 0, 0.8926, 0.25], ["Si", "8f", 0.1987, 0.4149, 0.7205], ["O", "8f", 0.1225, 0.0829, 0.1627], ["O", "8f", 0.1284, 0.2556, 0.6361], ["O", "8f", 0.1459, 0.4835, 0.9521]]}}, "values": {"formation_energy_eV_per_atom": -2.656, "energy_above_hull_meV_per_atom": 0, "cohesive_energy_eV_per_atom": 5.69, "band_gap_eV": 4.58, "gap_is_direct": false, "least_direct_gap_eV": 4.71, "density_g_per_cm3": 4.03, "volume_Å3_per_atom": 11.27, "magnetic_order": "none", "dimensions_of_bonding": 3, "is_polar": false, "nearest_neighbours_Å": {"Si–O": 1.6, "Li–O": 1.99, "In–O": 2.09}, "neighbours": {"Li": "4 O (2 at 1.99 and 2 at 2.04 Å) [LiO₄, with angles of 90, 91, 94 and 172°]", "In": "6 O (2 at 2.09, 2 at 2.15 and 2 at 2.26 Å) [InO₆ octahedron, angles 79 to 102°]", "Si": "4 O (1 at 1.60, 2 at 1.64 and 1 at 1.65 Å) [SiO₄ tetrahedron, angles 106 to 115°]", "O1": "1 Si at 1.65 Å, 1 Li at 2.04 Å and 2 In at 2.15 and 2.26 Å", "O2": "1 Si at 1.60 Å, 1 Li at 1.99 Å and 1 In at 2.09 Å", "O3": "2 Si at 1.64 Å (143° apart)"}, "shortest_distances_of_other_pairs_Å": {"Li–In": 2.96, "Li–Si": 3.03, "Si–Si": 3.11, "In–Si": 3.33, "In–In": 3.34}, "lowest_mixture_of_other_formulas": [{"formula": "In2Si2O7", "space_group": "C2/m", "share_of_atoms": 0.55, "formation_energy_eV_per_atom": -2.511, "structure_is_from": "the Materials Project"}, {"formula": "Li2Si2O5", "space_group": "Ccc2", "share_of_atoms": 0.45, "formation_energy_eV_per_atom": -2.833, "structure_is_from": "the Materials Project"}], "energy_above_that_mixture_meV_per_atom": 0}, "measured": ["Measured at an unlisted temperature: a = 9.807 Å, b = 9.055 Å, c = 5.383 Å and β = 110.49° (Redhammer and Roth, Zeitschrift für Kristallographie, 2004; COD 9008457). The relaxed volume is 0.7% larger. In the measured cell, the relaxed fractional coordinates put every atom within 0.07 Å of its measured place.", "Measured: volume 11.19 Å³/atom (diffraction)."], "notes_on_the_results": {"notes": ["Through its 4 O, Li shares edges with 3 In, and corners with 4 Si. Through its 6 O, In shares edges with 3 Li and 2 In, and corners with 6 Si. Through its 4 O, Si shares corners with 2 Li, 3 In and 2 Si (Si–O–Si 143°).", "The relaxed crystal is itself among the listed phases, one from the Materials Project, and the Materials Project or the COD lists a sample in its space group.", "No moments survive from a start with parallel spins.", "The band gap is indirect, from a point near k = (0, 0.55, 0) to Γ. The least direct gap lies at Γ. Here k is in the reciprocal axes of the conventional cell."]}, "run_times": {"relaxation_and_ground_state": ["r²SCAN single point (20 atoms, 45 k-points, spin-polarised): 10 s on 4 vCPUs (AMD EPYC 9R14).", "r²SCAN single point (20 atoms, 168 k-points): 8 s on 16 vCPUs (AMD EPYC).", "r²SCAN relaxation (20 atoms, 45 k-points, 4 steps): 18 s on 4 vCPUs (Intel Xeon Platinum 8259CL).", "r²SCAN single point with band energies (20 atoms, 45 k-points, bands at 106 k-points): 9 s on 16 vCPUs (AMD EPYC).", "r²SCAN single point with band energies (20 atoms, 45 k-points, bands at 15 k-points): 10 s on 4 vCPUs (AMD EPYC).", "Together these used 7.1 vCPU-minutes."]}}